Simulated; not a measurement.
{"series": "recombinative desorption, as the reaction changes (crystal: GaP; face: (001)-2×4 with mixed dimers; cover of the other sites: none; site: the two atoms of one dimer)", "what_changes": "the reaction", "about": "These values are gathered from the members' own records, and the series may have further members that aren't given here. A pair of members is compared in the methods that have both. The methods disagree on it if two put it in opposite orders, each by more than any stated margin, and it's otherwise too close to tell if one is within that margin. Signs are counted likewise. A percentage is null where the mean size is within the margin. Agreement between methods doesn't show that they're right.", "quantities": [{"quantity": "the barrier from the lowest earlier minimum on the surface to the saddle, in eV", "methods_and_checks": ["Plane-wave PAW DFT on slabs in the DFT code, with no zero-point terms. A learned potential proposed the structures, r²SCAN+rVV10 converged them, and any other method is a single point on those. This sort of step missed our check against measurements. Against 6 measured barriers to the desorption of H₂ from Si, Ge and diamond, and of HCl and HBr from Ge, with zero-point terms added and the lowest of our mechanisms for each, r²SCAN+rVV10 was off by 0.33 eV on average (15% of their mean size), and too high in 4. On the same structures the error was 0.34 eV (15%) in HSE06-D3(BJ), 0.43 eV (19%) in rev-vdW-DF2, 0.49 eV (21%) in RPBE. Of 8 differences over 0.3 eV between those cases, r²SCAN+rVV10 had the right sign in 8, and was off by 0.63 eV (39%) on average. Most of the references rest on desorption peaks with an assumed prefactor, and are uncertain by about 15%. The largest misses, on diamond, are each for one mechanism. RPBE has no dispersion term, so can put a state that dispersion binds, as it does a large adsorbed molecule, far too high. The methods' agreement is therefore also counted without it."], "members": [{"member": "CH₃* + H* → CH₄(g), at the two atoms of one dimer (Ga–CH₃ and P–H)", "note": "Its own record lists a doubt.", "r²SCAN+rVV10": 1.6, "HSE06-D3(BJ)": 1.67, "rev-vdW-DF2": 1.57, "RPBE": 1.6, "ωB97M-V": 1.88}, {"member": "H* + H* → H₂(g), at the two atoms of one dimer (Ga–H and P–H)", "note": "Its own record lists a doubt.", "r²SCAN+rVV10": 1.38, "HSE06-D3(BJ)": 1.44, "rev-vdW-DF2": 1.33, "RPBE": 1.35, "ωB97M-V": 1.66}], "agreement": {"margin": 0.03, "all methods but RPBE": {"on_each_member's_sign": {"agree": 2, "disagree": 0}, "on_each_pair's_order": {"agree": 1, "disagree": 0}}, "all methods": {"on_each_member's_sign": {"agree": 2, "disagree": 0}, "on_each_pair's_order": {"agree": 1, "disagree": 0}}, "HSE06-D3(BJ) against r²SCAN+rVV10": {"on_each_member's_sign": {"agree": 2, "disagree": 0}, "on_each_pair's_order": {"agree": 1, "disagree": 0}, "mean_difference": 0.065, "mean_absolute_difference_as_percent_of_the_mean_size": 4.4, "mean_absolute_difference_in_changes_between_members_as_percent_of_their_mean_size": 4.5}, "rev-vdW-DF2 against r²SCAN+rVV10": {"on_each_member's_sign": {"agree": 2, "disagree": 0}, "on_each_pair's_order": {"agree": 1, "disagree": 0}, "mean_difference": -0.04, "mean_absolute_difference_as_percent_of_the_mean_size": 2.7, "mean_absolute_difference_in_changes_between_members_as_percent_of_their_mean_size": 9.1}, "ωB97M-V against r²SCAN+rVV10": {"on_each_member's_sign": {"agree": 2, "disagree": 0}, "on_each_pair's_order": {"agree": 1, "disagree": 0}, "mean_difference": 0.28, "mean_absolute_difference_as_percent_of_the_mean_size": 18.8, "mean_absolute_difference_in_changes_between_members_as_percent_of_their_mean_size": 0.0}, "RPBE against r²SCAN+rVV10": {"on_each_member's_sign": {"agree": 2, "disagree": 0}, "on_each_pair's_order": {"agree": 1, "disagree": 0}, "mean_difference": -0.015, "mean_absolute_difference_as_percent_of_the_mean_size": 1.0, "mean_absolute_difference_in_changes_between_members_as_percent_of_their_mean_size": 13.6}}}, {"quantity": "the largest rise on the whole way from the reactants to the products, any desorption included, in eV", "methods_and_checks": ["Plane-wave PAW DFT on slabs in the DFT code, with no zero-point terms. A learned potential proposed the structures, r²SCAN+rVV10 converged them, and any other method is a single point on those. This sort of step missed our check against measurements. Against 6 measured barriers to the desorption of H₂ from Si, Ge and diamond, and of HCl and HBr from Ge, with zero-point terms added and the lowest of our mechanisms for each, r²SCAN+rVV10 was off by 0.33 eV on average (15% of their mean size), and too high in 4. On the same structures the error was 0.34 eV (15%) in HSE06-D3(BJ), 0.43 eV (19%) in rev-vdW-DF2, 0.49 eV (21%) in RPBE. Of 8 differences over 0.3 eV between those cases, r²SCAN+rVV10 had the right sign in 8, and was off by 0.63 eV (39%) on average. Most of the references rest on desorption peaks with an assumed prefactor, and are uncertain by about 15%. The largest misses, on diamond, are each for one mechanism. RPBE has no dispersion term, so can put a state that dispersion binds, as it does a large adsorbed molecule, far too high. The methods' agreement is therefore also counted without it."], "members": [{"member": "CH₃* + H* → CH₄(g), at the two atoms of one dimer (Ga–CH₃ and P–H)", "note": "Its own record lists a doubt.", "r²SCAN+rVV10": 1.6, "HSE06-D3(BJ)": 1.67, "rev-vdW-DF2": 1.57, "RPBE": 1.6, "ωB97M-V": 1.88}, {"member": "H* + H* → H₂(g), at the two atoms of one dimer (Ga–H and P–H)", "note": "Its own record lists a doubt.", "r²SCAN+rVV10": 1.38, "HSE06-D3(BJ)": 1.44, "rev-vdW-DF2": 1.33, "RPBE": 1.35, "ωB97M-V": 1.66}], "agreement": {"margin": 0.03, "all methods but RPBE": {"on_each_member's_sign": {"agree": 2, "disagree": 0}, "on_each_pair's_order": {"agree": 1, "disagree": 0}}, "all methods": {"on_each_member's_sign": {"agree": 2, "disagree": 0}, "on_each_pair's_order": {"agree": 1, "disagree": 0}}, "HSE06-D3(BJ) against r²SCAN+rVV10": {"on_each_member's_sign": {"agree": 2, "disagree": 0}, "on_each_pair's_order": {"agree": 1, "disagree": 0}, "mean_difference": 0.065, "mean_absolute_difference_as_percent_of_the_mean_size": 4.4, "mean_absolute_difference_in_changes_between_members_as_percent_of_their_mean_size": 4.5}, "rev-vdW-DF2 against r²SCAN+rVV10": {"on_each_member's_sign": {"agree": 2, "disagree": 0}, "on_each_pair's_order": {"agree": 1, "disagree": 0}, "mean_difference": -0.04, "mean_absolute_difference_as_percent_of_the_mean_size": 2.7, "mean_absolute_difference_in_changes_between_members_as_percent_of_their_mean_size": 9.1}, "ωB97M-V against r²SCAN+rVV10": {"on_each_member's_sign": {"agree": 2, "disagree": 0}, "on_each_pair's_order": {"agree": 1, "disagree": 0}, "mean_difference": 0.28, "mean_absolute_difference_as_percent_of_the_mean_size": 18.8, "mean_absolute_difference_in_changes_between_members_as_percent_of_their_mean_size": 0.0}, "RPBE against r²SCAN+rVV10": {"on_each_member's_sign": {"agree": 2, "disagree": 0}, "on_each_pair's_order": {"agree": 1, "disagree": 0}, "mean_difference": -0.015, "mean_absolute_difference_as_percent_of_the_mean_size": 1.0, "mean_absolute_difference_in_changes_between_members_as_percent_of_their_mean_size": 13.6}}}, {"quantity": "the reaction energy, in eV", "methods_and_checks": ["Plane-wave PAW DFT on slabs in the DFT code, with no zero-point terms. A learned potential proposed the structures, r²SCAN+rVV10 converged them, and any other method is a single point on those. This sort of step missed our check against measurements. Against 6 measured barriers to the desorption of H₂ from Si, Ge and diamond, and of HCl and HBr from Ge, with zero-point terms added and the lowest of our mechanisms for each, r²SCAN+rVV10 was off by 0.33 eV on average (15% of their mean size), and too high in 4. On the same structures the error was 0.34 eV (15%) in HSE06-D3(BJ), 0.43 eV (19%) in rev-vdW-DF2, 0.49 eV (21%) in RPBE. Of 8 differences over 0.3 eV between those cases, r²SCAN+rVV10 had the right sign in 8, and was off by 0.63 eV (39%) on average. Most of the references rest on desorption peaks with an assumed prefactor, and are uncertain by about 15%. The largest misses, on diamond, are each for one mechanism. RPBE has no dispersion term, so can put a state that dispersion binds, as it does a large adsorbed molecule, far too high. The methods' agreement is therefore also counted without it."], "members": [{"member": "CH₃* + H* → CH₄(g), at the two atoms of one dimer (Ga–CH₃ and P–H)", "note": "Its own record lists a doubt.", "r²SCAN+rVV10": 0.18, "HSE06-D3(BJ)": 0.2, "rev-vdW-DF2": 0.06, "RPBE": -0.2, "ωB97M-V": 0.21}, {"member": "H* + H* → H₂(g), at the two atoms of one dimer (Ga–H and P–H)", "note": "Its own record lists a doubt.", "r²SCAN+rVV10": 0.58, "HSE06-D3(BJ)": 0.61, "rev-vdW-DF2": 0.4, "RPBE": 0.28, "ωB97M-V": 0.62}], "agreement": {"margin": 0.03, "all methods but RPBE": {"on_each_member's_sign": {"agree": 2, "disagree": 0}, "on_each_pair's_order": {"agree": 1, "disagree": 0}}, "all methods": {"on_each_member's_sign": {"agree": 1, "disagree": 1}, "on_each_pair's_order": {"agree": 1, "disagree": 0}}, "HSE06-D3(BJ) against r²SCAN+rVV10": {"on_each_member's_sign": {"agree": 2, "disagree": 0}, "on_each_pair's_order": {"agree": 1, "disagree": 0}, "mean_difference": 0.025, "mean_absolute_difference_as_percent_of_the_mean_size": 6.6, "mean_absolute_difference_in_changes_between_members_as_percent_of_their_mean_size": 2.5}, "rev-vdW-DF2 against r²SCAN+rVV10": {"on_each_member's_sign": {"agree": 2, "disagree": 0}, "on_each_pair's_order": {"agree": 1, "disagree": 0}, "mean_difference": -0.15, "mean_absolute_difference_as_percent_of_the_mean_size": 39.5, "mean_absolute_difference_in_changes_between_members_as_percent_of_their_mean_size": 15.0}, "ωB97M-V against r²SCAN+rVV10": {"on_each_member's_sign": {"agree": 2, "disagree": 0}, "on_each_pair's_order": {"agree": 1, "disagree": 0}, "mean_difference": 0.035, "mean_absolute_difference_as_percent_of_the_mean_size": 9.2, "mean_absolute_difference_in_changes_between_members_as_percent_of_their_mean_size": 2.5}, "RPBE against r²SCAN+rVV10": {"on_each_member's_sign": {"agree": 1, "disagree": 1}, "on_each_pair's_order": {"agree": 1, "disagree": 0}, "mean_difference": -0.34, "mean_absolute_difference_as_percent_of_the_mean_size": 89.5, "mean_absolute_difference_in_changes_between_members_as_percent_of_their_mean_size": 20.0}}}]}